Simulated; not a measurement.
{"series": "Selective deposition: a molecule's loss from a layer of SiPh(OMe)₃ [trimethoxy(phenyl)silane] on each surface, by H₂ [hydrogen]", "what_changes": "the surface", "about": "These values are gathered from the members' own records, and the series may have further members that aren't given here. A pair of members is compared in the methods that have both. The methods disagree on it if two put it in opposite orders, each by more than any stated margin, and it's otherwise too close to tell if one is within that margin. Signs are counted likewise. A percentage is null where the mean size is within the margin. Agreement between methods doesn't show that they're right.", "quantities": [{"quantity": "the energy of the fastest reaction's top, from the reactants, in eV", "methods_and_checks": ["Each member is the first loss from one small, full layer, of a molecule from its better-held half (or of the nearest pairs, for a disulfide). A molecule's going back as it came is left out of the losses by heat. Which sorts were searched depends on what lies near those molecules, such as a proton of the face's, so a difference between members may be their packings' doing. A lower path, or another reaction altogether, may exist. Plane-wave PAW DFT on slabs in the DFT code. Learned potentials proposed the structures, r²SCAN+rVV10 converged them, and any other method is a single point on those. Energies have no zero-point terms. The fastest of the searched reactions is taken for each member, by transition-state theory at 250 °C and 10 Pa, so its sort can change along the series. No rate can exceed the gas's collisions with a site. A star marks what is bound to the surface, and an amorphous face is one small patch, whose sites may not be typical. A product can fall back until its by-product leaves, or until a further step uses it up, which is assumed to take a second. An H atom that splits off an arriving molecule on a metal is assumed not to return. This method's transition states missed our check against measurements: r²SCAN+rVV10 put 18 of 19, mostly of small molecules on silicon and metals, lower against the gas than experiments do, and was off by 0.38 eV on average (76% of their mean size, or 3.7 decades in a rate at 250 °C), and rev-vdW-DF2 by 0.30 eV (59%). A second check judged r²SCAN+rVV10's mean errors by pass marks that we fixed beforehand. Its measurements are mostly of small molecules, and its desorptions mostly of weakly bound ones, near 200 K. The 55 free-energy barriers to desorption from metals were 22% off, mostly too high, which passes, but is no better than guessing one value for all (rev-vdW-DF2 was 30% off, mostly too low, and misses). Without Au and Ag r²SCAN+rVV10's error is 32%, which would miss. The 31 on bare oxides and graphite were 18% off, which passes (rev-vdW-DF2 was 29% off, and misses). The 20 prefactors of desorption were 1.5 decades off, mostly too high, which only just passes, but is no better than guessing one value for all. The 16 free-energy barriers to a first reaction on metals were 26% off, mostly too low, which misses (rev-vdW-DF2 was 26% off, mostly too low, and misses). The 14 free-energy barriers to a layer's decomposition on metals were 51% off, mostly too high, which misses, and is no better than guessing one value for all (rev-vdW-DF2 was 50% off, and misses). The worst was four times too high, in a perfect layer that left its fragments no free site, and 3 more layers gave no value. The 10 chances that a precursor reacts at a collision were 4.2 decades off, too high in 8, which misses, and is no better than guessing one value for all (rev-vdW-DF2 was 4.0 decades off, too high in 8, and misses). About half of those references are our estimates from the dose that saturates a face, whereas the calculation is for its best site. The 12 chances that H₂ or CH₄ reacts at a collision with a metal were 1.6 decades off, too high in 12, which passes (rev-vdW-DF2 was 1.0 decades off, too high in 10, and passes). The 43 full layers' densities were 27% off, which misses. On metals the outcome was right for 42 of 43 molecules that react on heating, and 18 of 27 that leave whole, which misses. Another 5 of its slowest cases hadn't ended. No rate was checked for a precursor of Mo, Ru or Hf, on a native oxide, or for any precursor on a layer. These are calculated steps on ideal slabs, and no forecast of whether or where a film grows, even where the methods agree. A rule that we built on such steps called 22 of 50 published cases of selective deposition rightly (44%), where always saying “no selectivity” gets 25."], "members": [{"member": "amorphous Al₂O₃ with 7.2 OH per nm²", "note": "C₈H₁₁O₂Si* + H₂ → C₈H₁₂O₂Si + H*. Its saddle is that of one stage of the reaction, and wasn't joined to the reactants and the product, so a higher one may lie on the way. In r²SCAN+rVV10 its products lie 0.44 eV above that top, which can matter more to its rate. Another reaction is quicker, but mostly turns back (C₈H₁₁O₃Si* + H₂ → C₈H₁₂O₃Si + H*).", "r²SCAN+rVV10": 1.95, "rev-vdW-DF2": 1.92, "optB88-vdW": 2.0, "HSE06-D3(BJ)": 1.9, "ωB97M-V": 2.07}, {"member": "amorphous SiO₂ with 4.1 OH per nm²", "note": "C₈H₁₁O₂Si* + H₂ → C₈H₁₂O₂Si + H*. The layer is crowded, in that its weakest molecule gains 0.4 eV less than a lone one in r²SCAN+rVV10. Any one molecule's loss can relieve that, so a fast loss may only thin the layer.", "r²SCAN+rVV10": 2.54, "rev-vdW-DF2": 2.48, "optB88-vdW": 2.59, "HSE06-D3(BJ)": 2.51, "ωB97M-V": 2.68}, {"member": "bare Mo(110)", "note": "C₉H₁₃O₃Si* + H₂ → SiPh(OMe)₃ + H*. In r²SCAN+rVV10 its products lie 3.22 eV above that top, which can matter more to its rate. Its cell is the wider one. The layer is crowded, in that its weakest molecule gains 0.3 eV less than a lone one in r²SCAN+rVV10. Any one molecule's loss can relieve that, so a fast loss may only thin the layer. ", "r²SCAN+rVV10": -0.01, "rev-vdW-DF2": 0.08, "optB88-vdW": 0.11}, {"member": "bare TiN(100)", "note": "C₈H₁₁O₂Si* + H₂ → C₈H₁₂O₂Si + H*. In r²SCAN+rVV10 its products lie 0.52 eV above that top, which can matter more to its rate. Its cell is the wider one.", "r²SCAN+rVV10": 2.0, "rev-vdW-DF2": 1.95, "optB88-vdW": 2.02}, {"member": "bare W(110)", "note": "C₉H₁₃O₃Si* + H₂ → SiPh(OMe)₃ + H*. In r²SCAN+rVV10 its products lie 2.23 eV above that top, which can matter more to its rate. Its cell is the wider one. The layer is crowded, in that its weakest molecule gains 0.8 eV less than a lone one in r²SCAN+rVV10. Any one molecule's loss can relieve that, so a fast loss may only thin the layer. Of the layer's molecules, 1 broke further as it was packed. Only the others were tried, and the best held of those where the better-held half has none.", "r²SCAN+rVV10": 0.38, "rev-vdW-DF2": 0.41, "optB88-vdW": 0.42}], "agreement": {"margin": 0.03, "all methods": {"on_each_member's_sign": {"agree": 4, "disagree": 0, "too_close_to_tell": 1}, "on_each_pair's_order": {"agree": 9, "disagree": 0, "too_close_to_tell": 1}}, "rev-vdW-DF2 against r²SCAN+rVV10": {"on_each_member's_sign": {"agree": 4, "disagree": 0, "too_close_to_tell": 1}, "on_each_pair's_order": {"agree": 9, "disagree": 0, "too_close_to_tell": 1}, "mean_difference": -0.004, "mean_absolute_difference_as_percent_of_the_mean_size": 3.8, "mean_absolute_difference_in_changes_between_members_as_percent_of_their_mean_size": 5.7}, "optB88-vdW against r²SCAN+rVV10": {"on_each_member's_sign": {"agree": 4, "disagree": 0, "too_close_to_tell": 1}, "on_each_pair's_order": {"agree": 9, "disagree": 0, "too_close_to_tell": 1}, "mean_difference": 0.056, "mean_absolute_difference_as_percent_of_the_mean_size": 4.1, "mean_absolute_difference_in_changes_between_members_as_percent_of_their_mean_size": 3.1}, "HSE06-D3(BJ) against r²SCAN+rVV10": {"on_each_member's_sign": {"agree": 2, "disagree": 0}, "on_each_pair's_order": {"agree": 1, "disagree": 0}, "mean_difference": -0.04, "mean_absolute_difference_as_percent_of_the_mean_size": 1.8, "mean_absolute_difference_in_changes_between_members_as_percent_of_their_mean_size": 3.4}, "ωB97M-V against r²SCAN+rVV10": {"on_each_member's_sign": {"agree": 2, "disagree": 0}, "on_each_pair's_order": {"agree": 1, "disagree": 0}, "mean_difference": 0.13, "mean_absolute_difference_as_percent_of_the_mean_size": 5.8, "mean_absolute_difference_in_changes_between_members_as_percent_of_their_mean_size": 3.4}}}, {"quantity": "the fastest reaction's barrier from the bound molecule, in eV", "methods_and_checks": ["Each member is the first loss from one small, full layer, of a molecule from its better-held half (or of the nearest pairs, for a disulfide). A molecule's going back as it came is left out of the losses by heat. Which sorts were searched depends on what lies near those molecules, such as a proton of the face's, so a difference between members may be their packings' doing. A lower path, or another reaction altogether, may exist. Plane-wave PAW DFT on slabs in the DFT code. Learned potentials proposed the structures, r²SCAN+rVV10 converged them, and any other method is a single point on those. Energies have no zero-point terms. The fastest of the searched reactions is taken for each member, by transition-state theory at 250 °C and 10 Pa, so its sort can change along the series. No rate can exceed the gas's collisions with a site. A star marks what is bound to the surface, and an amorphous face is one small patch, whose sites may not be typical. A product can fall back until its by-product leaves, or until a further step uses it up, which is assumed to take a second. An H atom that splits off an arriving molecule on a metal is assumed not to return. This method's transition states missed our check against measurements: r²SCAN+rVV10 put 18 of 19, mostly of small molecules on silicon and metals, lower against the gas than experiments do, and was off by 0.38 eV on average (76% of their mean size, or 3.7 decades in a rate at 250 °C), and rev-vdW-DF2 by 0.30 eV (59%). A second check judged r²SCAN+rVV10's mean errors by pass marks that we fixed beforehand. Its measurements are mostly of small molecules, and its desorptions mostly of weakly bound ones, near 200 K. The 55 free-energy barriers to desorption from metals were 22% off, mostly too high, which passes, but is no better than guessing one value for all (rev-vdW-DF2 was 30% off, mostly too low, and misses). Without Au and Ag r²SCAN+rVV10's error is 32%, which would miss. The 31 on bare oxides and graphite were 18% off, which passes (rev-vdW-DF2 was 29% off, and misses). The 20 prefactors of desorption were 1.5 decades off, mostly too high, which only just passes, but is no better than guessing one value for all. The 16 free-energy barriers to a first reaction on metals were 26% off, mostly too low, which misses (rev-vdW-DF2 was 26% off, mostly too low, and misses). The 14 free-energy barriers to a layer's decomposition on metals were 51% off, mostly too high, which misses, and is no better than guessing one value for all (rev-vdW-DF2 was 50% off, and misses). The worst was four times too high, in a perfect layer that left its fragments no free site, and 3 more layers gave no value. The 10 chances that a precursor reacts at a collision were 4.2 decades off, too high in 8, which misses, and is no better than guessing one value for all (rev-vdW-DF2 was 4.0 decades off, too high in 8, and misses). About half of those references are our estimates from the dose that saturates a face, whereas the calculation is for its best site. The 12 chances that H₂ or CH₄ reacts at a collision with a metal were 1.6 decades off, too high in 12, which passes (rev-vdW-DF2 was 1.0 decades off, too high in 10, and passes). The 43 full layers' densities were 27% off, which misses. On metals the outcome was right for 42 of 43 molecules that react on heating, and 18 of 27 that leave whole, which misses. Another 5 of its slowest cases hadn't ended. No rate was checked for a precursor of Mo, Ru or Hf, on a native oxide, or for any precursor on a layer. These are calculated steps on ideal slabs, and no forecast of whether or where a film grows, even where the methods agree. A rule that we built on such steps called 22 of 50 published cases of selective deposition rightly (44%), where always saying “no selectivity” gets 25."], "members": [{"member": "amorphous Al₂O₃ with 7.2 OH per nm²", "note": "C₈H₁₁O₂Si* + H₂ → C₈H₁₂O₂Si + H*. Its saddle is that of one stage of the reaction, and wasn't joined to the reactants and the product, so a higher one may lie on the way. In r²SCAN+rVV10 its products lie 0.44 eV above that top, which can matter more to its rate. Another reaction is quicker, but mostly turns back (C₈H₁₁O₃Si* + H₂ → C₈H₁₂O₃Si + H*).", "r²SCAN+rVV10": 2.04, "rev-vdW-DF2": 2.0, "optB88-vdW": 2.12, "HSE06-D3(BJ)": 2.01, "ωB97M-V": 2.19}, {"member": "amorphous SiO₂ with 4.1 OH per nm²", "note": "C₈H₁₁O₂Si* + H₂ → C₈H₁₂O₂Si + H*. The layer is crowded, in that its weakest molecule gains 0.4 eV less than a lone one in r²SCAN+rVV10. Any one molecule's loss can relieve that, so a fast loss may only thin the layer.", "r²SCAN+rVV10": 2.57, "rev-vdW-DF2": 2.52, "optB88-vdW": 2.65, "HSE06-D3(BJ)": 2.57, "ωB97M-V": 2.73}, {"member": "bare Mo(110)", "note": "C₉H₁₃O₃Si* + H₂ → SiPh(OMe)₃ + H*. In r²SCAN+rVV10 its products lie 3.22 eV above that top, which can matter more to its rate. Its cell is the wider one. The layer is crowded, in that its weakest molecule gains 0.3 eV less than a lone one in r²SCAN+rVV10. Any one molecule's loss can relieve that, so a fast loss may only thin the layer. ", "r²SCAN+rVV10": 0.37, "rev-vdW-DF2": 0.34, "optB88-vdW": 0.34}, {"member": "bare TiN(100)", "note": "C₈H₁₁O₂Si* + H₂ → C₈H₁₂O₂Si + H*. In r²SCAN+rVV10 its products lie 0.52 eV above that top, which can matter more to its rate. Its cell is the wider one.", "r²SCAN+rVV10": 2.17, "rev-vdW-DF2": 2.08, "optB88-vdW": 2.16}, {"member": "bare W(110)", "note": "C₉H₁₃O₃Si* + H₂ → SiPh(OMe)₃ + H*. In r²SCAN+rVV10 its products lie 2.23 eV above that top, which can matter more to its rate. Its cell is the wider one. The layer is crowded, in that its weakest molecule gains 0.8 eV less than a lone one in r²SCAN+rVV10. Any one molecule's loss can relieve that, so a fast loss may only thin the layer. Of the layer's molecules, 1 broke further as it was packed. Only the others were tried, and the best held of those where the better-held half has none.", "r²SCAN+rVV10": 0.48, "rev-vdW-DF2": 0.5, "optB88-vdW": 0.54}], "agreement": {"margin": 0.03, "all methods": {"on_each_member's_sign": {"agree": 5, "disagree": 0}, "on_each_pair's_order": {"agree": 10, "disagree": 0}}, "rev-vdW-DF2 against r²SCAN+rVV10": {"on_each_member's_sign": {"agree": 5, "disagree": 0}, "on_each_pair's_order": {"agree": 10, "disagree": 0}, "mean_difference": -0.038, "mean_absolute_difference_as_percent_of_the_mean_size": 3.0, "mean_absolute_difference_in_changes_between_members_as_percent_of_their_mean_size": 3.9}, "optB88-vdW against r²SCAN+rVV10": {"on_each_member's_sign": {"agree": 5, "disagree": 0}, "on_each_pair's_order": {"agree": 10, "disagree": 0}, "mean_difference": 0.036, "mean_absolute_difference_as_percent_of_the_mean_size": 3.4, "mean_absolute_difference_in_changes_between_members_as_percent_of_their_mean_size": 5.1}, "HSE06-D3(BJ) against r²SCAN+rVV10": {"on_each_member's_sign": {"agree": 2, "disagree": 0}, "on_each_pair's_order": {"agree": 1, "disagree": 0}, "mean_difference": -0.015, "mean_absolute_difference_as_percent_of_the_mean_size": 0.7, "mean_absolute_difference_in_changes_between_members_as_percent_of_their_mean_size": 5.7}, "ωB97M-V against r²SCAN+rVV10": {"on_each_member's_sign": {"agree": 2, "disagree": 0}, "on_each_pair's_order": {"agree": 1, "disagree": 0}, "mean_difference": 0.155, "mean_absolute_difference_as_percent_of_the_mean_size": 6.7, "mean_absolute_difference_in_changes_between_members_as_percent_of_their_mean_size": 1.9}}}, {"quantity": "the fastest reaction's effective free-energy barrier G at 250 °C and 10 Pa, in eV, such that its rate for a site is (kT/h) exp(−G/kT)", "methods_and_checks": ["Each member is the first loss from one small, full layer, of a molecule from its better-held half (or of the nearest pairs, for a disulfide). A molecule's going back as it came is left out of the losses by heat. Which sorts were searched depends on what lies near those molecules, such as a proton of the face's, so a difference between members may be their packings' doing. A lower path, or another reaction altogether, may exist. Plane-wave PAW DFT on slabs in the DFT code. Learned potentials proposed the structures, r²SCAN+rVV10 converged them, and any other method is a single point on those. Energies have no zero-point terms. The fastest of the searched reactions is taken for each member, by transition-state theory at 250 °C and 10 Pa, so its sort can change along the series. No rate can exceed the gas's collisions with a site. A star marks what is bound to the surface, and an amorphous face is one small patch, whose sites may not be typical. A product can fall back until its by-product leaves, or until a further step uses it up, which is assumed to take a second. An H atom that splits off an arriving molecule on a metal is assumed not to return. This method's transition states missed our check against measurements: r²SCAN+rVV10 put 18 of 19, mostly of small molecules on silicon and metals, lower against the gas than experiments do, and was off by 0.38 eV on average (76% of their mean size, or 3.7 decades in a rate at 250 °C), and rev-vdW-DF2 by 0.30 eV (59%). A second check judged r²SCAN+rVV10's mean errors by pass marks that we fixed beforehand. Its measurements are mostly of small molecules, and its desorptions mostly of weakly bound ones, near 200 K. The 55 free-energy barriers to desorption from metals were 22% off, mostly too high, which passes, but is no better than guessing one value for all (rev-vdW-DF2 was 30% off, mostly too low, and misses). Without Au and Ag r²SCAN+rVV10's error is 32%, which would miss. The 31 on bare oxides and graphite were 18% off, which passes (rev-vdW-DF2 was 29% off, and misses). The 20 prefactors of desorption were 1.5 decades off, mostly too high, which only just passes, but is no better than guessing one value for all. The 16 free-energy barriers to a first reaction on metals were 26% off, mostly too low, which misses (rev-vdW-DF2 was 26% off, mostly too low, and misses). The 14 free-energy barriers to a layer's decomposition on metals were 51% off, mostly too high, which misses, and is no better than guessing one value for all (rev-vdW-DF2 was 50% off, and misses). The worst was four times too high, in a perfect layer that left its fragments no free site, and 3 more layers gave no value. The 10 chances that a precursor reacts at a collision were 4.2 decades off, too high in 8, which misses, and is no better than guessing one value for all (rev-vdW-DF2 was 4.0 decades off, too high in 8, and misses). About half of those references are our estimates from the dose that saturates a face, whereas the calculation is for its best site. The 12 chances that H₂ or CH₄ reacts at a collision with a metal were 1.6 decades off, too high in 12, which passes (rev-vdW-DF2 was 1.0 decades off, too high in 10, and passes). The 43 full layers' densities were 27% off, which misses. On metals the outcome was right for 42 of 43 molecules that react on heating, and 18 of 27 that leave whole, which misses. Another 5 of its slowest cases hadn't ended. No rate was checked for a precursor of Mo, Ru or Hf, on a native oxide, or for any precursor on a layer. These are calculated steps on ideal slabs, and no forecast of whether or where a film grows, even where the methods agree. A rule that we built on such steps called 22 of 50 published cases of selective deposition rightly (44%), where always saying “no selectivity” gets 25."], "members": [{"member": "amorphous Al₂O₃ with 7.2 OH per nm²", "note": "C₈H₁₁O₂Si* + H₂ → C₈H₁₂O₂Si + H*. Its saddle is that of one stage of the reaction, and wasn't joined to the reactants and the product, so a higher one may lie on the way. In r²SCAN+rVV10 its products lie 0.44 eV above that top, which can matter more to its rate. Another reaction is quicker, but mostly turns back (C₈H₁₁O₃Si* + H₂ → C₈H₁₂O₃Si + H*). In r²SCAN+rVV10 that rate is 10^-17.1 s⁻¹.", "r²SCAN+rVV10": 3.13, "rev-vdW-DF2": 3.1, "optB88-vdW": 3.17, "HSE06-D3(BJ)": 3.08, "ωB97M-V": 3.25}, {"member": "amorphous SiO₂ with 4.1 OH per nm²", "note": "C₈H₁₁O₂Si* + H₂ → C₈H₁₂O₂Si + H*. In r²SCAN+rVV10 that rate is 10^-22.7 s⁻¹. The layer is crowded, in that its weakest molecule gains 0.4 eV less than a lone one in r²SCAN+rVV10. Any one molecule's loss can relieve that, so a fast loss may only thin the layer.", "r²SCAN+rVV10": 3.71, "rev-vdW-DF2": 3.65, "optB88-vdW": 3.76, "HSE06-D3(BJ)": 3.69, "ωB97M-V": 3.85}, {"member": "bare Mo(110)", "note": "C₉H₁₃O₃Si* + H₂ → SiPh(OMe)₃ + H*. In r²SCAN+rVV10 its products lie 3.22 eV above that top, which can matter more to its rate. In r²SCAN+rVV10 that rate is 10^-25.9 s⁻¹. Its cell is the wider one. The layer is crowded, in that its weakest molecule gains 0.3 eV less than a lone one in r²SCAN+rVV10. Any one molecule's loss can relieve that, so a fast loss may only thin the layer. ", "r²SCAN+rVV10": 4.04, "rev-vdW-DF2": 3.41, "optB88-vdW": 3.18}, {"member": "bare TiN(100)", "note": "C₈H₁₁O₂Si* + H₂ → C₈H₁₂O₂Si + H*. In r²SCAN+rVV10 its products lie 0.52 eV above that top, which can matter more to its rate. In r²SCAN+rVV10 that rate is 10^-18.9 s⁻¹. Its cell is the wider one.", "r²SCAN+rVV10": 3.32, "rev-vdW-DF2": 3.27, "optB88-vdW": 3.34}, {"member": "bare W(110)", "note": "C₉H₁₃O₃Si* + H₂ → SiPh(OMe)₃ + H*. In r²SCAN+rVV10 its products lie 2.23 eV above that top, which can matter more to its rate. In r²SCAN+rVV10 that rate is 10^-17.0 s⁻¹. Its cell is the wider one. The layer is crowded, in that its weakest molecule gains 0.8 eV less than a lone one in r²SCAN+rVV10. Any one molecule's loss can relieve that, so a fast loss may only thin the layer. Of the layer's molecules, 1 broke further as it was packed. Only the others were tried, and the best held of those where the better-held half has none.", "r²SCAN+rVV10": 3.12, "rev-vdW-DF2": 2.54, "optB88-vdW": 2.41}], "agreement": {"margin": 0.05, "all methods": {"on_each_member's_sign": {"agree": 5, "disagree": 0}, "on_each_pair's_order": {"agree": 6, "disagree": 2, "too_close_to_tell": 2}}, "rev-vdW-DF2 against r²SCAN+rVV10": {"on_each_member's_sign": {"agree": 5, "disagree": 0}, "on_each_pair's_order": {"agree": 8, "disagree": 1, "too_close_to_tell": 1}, "mean_difference": -0.27, "mean_absolute_difference_as_percent_of_the_mean_size": 7.8, "mean_absolute_difference_in_changes_between_members_as_percent_of_their_mean_size": 71.5}, "optB88-vdW against r²SCAN+rVV10": {"on_each_member's_sign": {"agree": 5, "disagree": 0}, "on_each_pair's_order": {"agree": 6, "disagree": 2, "too_close_to_tell": 2}, "mean_difference": -0.292, "mean_absolute_difference_as_percent_of_the_mean_size": 9.7, "mean_absolute_difference_in_changes_between_members_as_percent_of_their_mean_size": 106.2}, "HSE06-D3(BJ) against r²SCAN+rVV10": {"on_each_member's_sign": {"agree": 2, "disagree": 0}, "on_each_pair's_order": {"agree": 1, "disagree": 0}, "mean_difference": -0.035, "mean_absolute_difference_as_percent_of_the_mean_size": 1.0, "mean_absolute_difference_in_changes_between_members_as_percent_of_their_mean_size": 5.2}, "ωB97M-V against r²SCAN+rVV10": {"on_each_member's_sign": {"agree": 2, "disagree": 0}, "on_each_pair's_order": {"agree": 1, "disagree": 0}, "mean_difference": 0.13, "mean_absolute_difference_as_percent_of_the_mean_size": 3.8, "mean_absolute_difference_in_changes_between_members_as_percent_of_their_mean_size": 3.4}}}]}